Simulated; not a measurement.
{"formula": "TbNi(SO4)(OH)3", "space_group": "P2_12_12_1", "property": "relaxed structure and formation energy", "method": {"name": "r²SCAN+U (U = 2.4 eV on Ni)", "program": "our DFT code", "known_error": "On oxides and halides with a U in our tests, it missed measured formation enthalpies by 0.03 eV per atom and volumes by 1% on average. Its competing phases and elements may have used any of our builds. Put on one zero, their energies agreed within 0.13 meV per atom in nine of ten, but about one magnetic run in fifty ended in another state."}, "notes": ["The hull is built from a list of measured and predicted phases of these elements, in the same method. Most of those were relaxed by a learned potential and then loosely by DFT, which in a few left the potential's cell as it was.", "The energies of the metals with a U, and of O₂, F₂ and Cl₂, each have a shift that is fitted to measured formation enthalpies.", "The formation energy leaves out zero-point energy, which matters with so much hydrogen.", "A label such as H1 counts that element's sites, in the structure's order.", "A real form can lie above another if it is made at high pressure or temperature. DFT can also misrank two forms, as r²SCAN puts rutile above anatase, and hcp Co above bcc.", "Tb is calculated as trivalent, with its 4f electrons held in the core, so their moment and levels are left out. Its PAW file is pslibrary's, regenerated with an added f projector that was set by agreement with VASP.", "Holding 4f in the core leaves false steps in formation energy from one lanthanide to the next. In our tests against measurement, and relative to La₂O₃, the sesquioxides in plain r²SCAN are bound too weakly by 0.4 eV for each Pr, 0.25 for Nd and 0.1 for Sm, and too strongly by up to 0.1 for Tb to Er and 0.2 for Tm. Gd's and Lu's, with 4f in the valence, are 0.15 and 0.2 too weak on that scale. The steps are smaller in alloys. The energy above the hull mostly cancels these steps. A frozen 4f shell overstates the lanthanides' contraction. In our r²SCAN tests against measured cells, insulators' volumes were typically 2% too large with Pr or Nd and 1 to 2% too small with Dy to Tm, against 0.5% too large with Y, La or Lu. Tb's filled 4f level can really lie above the anions' bands, and narrow the gap greatly. Tb₂O₃'s measured optical gap is 3.8 eV (quoted by Gillen et al., arXiv:1208.0503), while in our test HSE06 gave 5.1 with Tb's 4f shell frozen.", "In our tests on oxides of divalent Mn or Ni, the gap in r²SCAN with a U was mostly too narrow, by up to 1.8 eV.", "r²SCAN+U can choose the wrong magnetic order, or give one to a crystal that really has none."], "caution": "Some of these results are doubtful; see the notes after them.", "values": {"formation_energy_eV_per_atom": -1.931, "energy_above_hull_meV_per_atom": 8, "band_gap_eV": 4.1, "gap_is_direct": false, "least_direct_gap_eV": 4.75, "density_g_per_cm3": 4.51, "volume_Å3_per_atom": 10.33, "magnetic_order_without_4f_moments": "ferromagnetic", "kind_of_order_is_decided_in_this_method": false, "net_moment_without_4f_moments_μB_per_formula_unit": 2.0, "dimensions_of_bonding": 3, "is_polar": false, "nearest_neighbours_Å": {"H–O": 0.96, "S–O": 1.47, "Ni–O": 2.01, "Tb–O": 2.34}, "neighbours": {"Tb": "8 O at 2.34 to 2.46 Å [1 more O at 3.29 Å]", "Ni": "6 O at 2.01 to 2.17 Å [NiO₆ octahedron, angles 82 to 100°]", "H1": "1 O at 0.97 Å, facing 1 O at 2.59 Å (O–H···O 151°)", "H2": "1 O at 0.96 Å, with 1 O to the side at 2.22 Å (O–H···O 104°)", "H3": "1 O at 0.96 Å, facing 1 O at 2.49 Å (O–H···O 143°)", "S": "4 O (3 at 1.47 and 1 at 1.51 Å)", "O1, O4 and O5": "1 S at 1.47 Å and 1 Tb at 2.37 to 2.46 Å", "O2 and O3": "1 H at 0.96 to 0.97 Å, 1 Ni at 2.05 to 2.09 Å and 2 Tb at 2.34 to 2.39 Å", "O6": "1 H at 0.96 Å, 2 Ni at 2.01 and 2.03 Å (Ni–O–Ni 100°) and 1 Tb at 2.35 Å", "O7": "1 S at 1.51 Å and 2 Ni at 2.11 and 2.17 Å"}, "shortest_distances_of_other_pairs_Å": {"Ni–Ni": 3.1, "Tb–Ni": 3.39, "Tb–Tb": 3.8}, "lowest_mixture_of_other_formulas": [{"formula": "Tb(SO4)(OH)", "space_group": "P2_1/c", "share_of_atoms": 0.615, "formation_energy_eV_per_atom": -2.394, "structure_is_from": "the Materials Project"}, {"formula": "Ni(OH)2", "space_group": "P-3m1", "share_of_atoms": 0.385, "formation_energy_eV_per_atom": -1.164, "structure_is_from": "the Materials Project"}], "energy_above_that_mixture_meV_per_atom": -9}, "measured": ["Measured at 223 K: a = 6.168 Å, b = 6.515 Å and c = 13.264 Å (Wang et al., Journal of Rare Earths, 2006; COD 1508436). The relaxed volume is 0.8% larger. In the measured cell, the relaxed fractional coordinates put every atom but H within 0.08 Å of its measured place, and every H within 0.36 Å. A measured place of H is often rough, above all where it was found with X-rays, which hardly see H and put it too near the atom that it is bonded to.", "Measured: volume 10.25 Å³/atom (223 K, diffraction)."], "structure": {"cell": {"a": 6.19, "b": 6.52, "c": 13.316}, "sites": [["Tb", "4a", 0.2249, 0.1868, 0.4231], ["Ni", "4a", 0.0352, 0.2573, 0.9951], ["H", "4a", 0.0507, 0.0393, 0.6192], ["H", "4a", 0.0869, 0.9612, 0.1013], ["H", "4a", 0.1989, 0.7511, 0.3481], ["S", "4a", 0.2201, 0.525, 0.6823], ["O", "4a", -0.002, 0.9389, 0.8059], ["O", "4a", 0.0068, 0.562, 0.9474], ["O", "4a", 0.0244, 0.9541, 0.035], ["O", "4a", 0.1327, 0.6353, 0.1449], ["O", "4a", 0.1984, 0.3971, 0.2785], ["O", "4a", 0.2067, 0.8271, 0.4099], ["O", "4a", 0.2166, 0.6986, 0.6077]], "relaxed_in": "r²SCAN+U (U = 2.4 eV on Ni)", "before_relaxation": {"source": "a measured one from the Crystallography Open Database", "space_group": "P2_12_12_1", "cell": {"a": 6.168, "b": 6.515, "c": 13.264}, "sites": [["Tb", "4a", 0.2196, 0.1907, 0.4203], ["Ni", "4a", 0.0398, 0.2586, 0.9948], ["H", "4a", 0.078, 0.032, 0.596], ["H", "4a", 0.093, 0.984, 0.078], ["H", "4a", 0.211, 0.789, 0.352], ["S", "4a", 0.2176, 0.5226, 0.682], ["O", "4a", 0.0018, 0.9408, 0.8034], ["O", "4a", 0.0099, 0.5615, 0.9476], ["O", "4a", 0.0227, 0.9498, 0.0297], ["O", "4a", 0.1431, 0.6406, 0.1434], ["O", "4a", 0.1917, 0.4003, 0.276], ["O", "4a", 0.2019, 0.8282, 0.4104], ["O", "4a", 0.2145, 0.6953, 0.6072]]}}, "notes_on_the_results": {"notes": ["DFT reaches this structure both by itself and after a learned potential has taken the relaxation's first steps. No distortion of lower symmetry was looked for, except any that an order of spins or orbitals brings, so the crystal may be unstable against one.", "Through its 8 O, Tb shares edges with 2 Tb and 2 Ni, and corners with 2 Ni and 3 S. Through its 6 O, Ni shares edges with 2 Tb and 2 Ni, and corners with 2 Tb and 2 S. Through its 4 O, S shares corners with 3 Tb and 2 Ni.", "The formation energy is relative to hcp Tb (taken without spin, though weak 5d moments would lower that metal by about 20 meV per atom in r²SCAN with 4f frozen), Ni's fitted energy, H₂ molecules, orthorhombic S₈ and O₂'s fitted energy.", "The crystal lies 8 meV per atom above another structure of this formula, a measured one (COD 1508439) in space group Pnma. That structure has a formation energy of −1.939 eV per atom and 10.0 Å³ per atom, and is listed with 52 atoms in its primitive cell. On its own mesh of k-points, that structure's gap is 4.4 eV in r²SCAN+U (a full calculation may find another magnetic order, and a gap that differs by about 1 eV).", "The relaxed crystal is itself among the listed phases, and the Materials Project or the COD lists a sample in its space group.", "The magnetic order is undecided, since the lowest states are too close to rank with confidence.", "Occupations of the d shells' natural orbitals, out of 1 for each spin, with U = 2.4 eV on Ni: Ni, majority 1.00 × 5 and minority 1.00 × 3, 0.16, 0.11.", "The band gap runs from the top of the valence bands at the zone-boundary point k = (0, 0.5, 0.5) in the majority spin to the bottom of the conduction bands at a point near k = (0, 0.43, 0) in the other. At their nearest, the two edges' k-points lie 0.24 Å⁻¹ apart. The least direct gap within one spin lies at Γ. Here k is in the reciprocal axes of the conventional cell."]}, "run_times": {"relaxation_and_ground_state": ["The learned potential PET-OMat, first guess at the structure, which DFT may not use (52 atoms): 17 s on 4 vCPUs (AMD EPYC).", "Our DFT code, r²SCAN+U single point, 17 runs (spin-polarised): from 17 s (52 atoms, 16 k-points, light settings) to 2.1 min (52 atoms, 72 k-points) on 16 vCPUs, summing to 11 min.", "Our DFT code, r²SCAN+U single point (52 atoms, 18 k-points, light settings): 28 s on 4 vCPUs (AMD EPYC).", "Our DFT code, r²SCAN+U relaxation, 2 runs (52 atoms, 18 k-points, spin-polarised): 33 s (7 steps) and 71 s (8 steps) on 16 vCPUs (AMD EPYC).", "Our DFT code, r²SCAN+U single point with band energies, 3 runs (52 atoms, 72 k-points, spin-polarised): from 80 s (bands at 14 k-points) to 2.0 min (bands at 50 k-points) on 16 vCPUs (AMD EPYC), summing to 4.7 min.", "Together these used 4.7 vCPU-hours."]}}